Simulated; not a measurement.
{"formula": "RbTaO3", "space_group": "C2/m", "property": "point defect", "of": {"defect": "V on Ta's site", "site": ["Ta", "4i", 0.2604, 0, 0.6959]}, "method": {"name": "r²SCAN supercell at one k-point, searched from several starting structures in PBEsol, relaxed in VASP, given its energies by single points in our DFT code, corrected for its size, and set against HSE06's band edges", "program": "VASP 6.6.1 for the supercells' structures, with our DFT code for their energies, our DFT code for the band edges and the permittivity, and pydefect 0.10.1 for the correction", "known_error": "Twenty-nine levels of Ti to Cu, nearly all in tetrahedral semiconductors, were 0.2 eV from measured ones on average, but both in gaps of over 3.5 eV were 0.8 too high, and localised holes were up to 0.8 eV too deep; formation energies were 0.5 eV off for Schottky and Frenkel pairs, nearly all in halides, and a like calculation of neutral oxygen vacancies was 0.8 eV off. All those tests but the oxygen vacancies' had VASP's energies for the supercells, and not our DFT code's. The cells weren't relaxed again in our DFT code, which would usually change the energies only slightly. A capture's relaxation and emission peak are more sensitive to that."}, "notes": ["Where V has a partly filled d or f shell, its levels are less sure, since r²SCAN misplaces such a shell.", "The remaining notes are on the crystal's structure and ground state.", "In a wide-gap oxide of Ti, V, Nb, Ta, Mo or W, the gap in r²SCAN is typically 0 to 15% below the measured edge of absorption, by our tests."], "caution": "Some of these results are doubtful; see the notes after them.", "structure": {"cell": {"a": 9.614, "b": 8.52, "c": 8.169, "beta": 95.06}, "sites": [["Rb", "4g", 0, 0.234, 0], ["Rb", "4i", 0.3382, 0, 0.2608], ["Ta", "4h", 0, 0.1894, 0.5], ["Ta", "4i", 0.2604, 0, 0.6959], ["O", "4i", 0.1227, 0, 0.448], ["O", "4i", 0.3315, 0, 0.909], ["O", "8j", 0.1135, 0.34, 0.3977], ["O", "8j", 0.1197, 0.1672, 0.7111]], "relaxed_in": "r²SCAN", "starting_structure": "a measured one from the Crystallography Open Database"}, "values": {"host_band_gap_eV": 5.13, "stable_charges": null, "transition_levels": [{"charges": "+3/+1", "above_valence_band_eV": null, "below_conduction_band_eV": null}, {"charges": "+1/0", "above_valence_band_eV": null, "below_conduction_band_eV": null}, {"charges": "0/-1", "above_valence_band_eV": 3.12, "below_conduction_band_eV": 2.01}, {"charges": "-1/-2", "above_valence_band_eV": 4.68, "below_conduction_band_eV": 0.45}], "formation_energy_with_fermi_level_at_valence_band_top_eV": {"+3": null, "+2": null, "+1": -0.02, "0": 1.02, "-1": 4.14, "-2": 8.83}, "formation_energy_with_fermi_level_in_mid_gap_eV": 1.02, "growth_for_these_energies": {"favours_the_defect": "most", "chemical_potentials_from_elements_at_0_K_eV": {"V": -1.87, "Ta": -3.24}, "in_equilibrium_with": ["solid Rb₃Ta₅O₁₄ from the Materials Project", "solid Rb₄V₂O₇ (structure by analogy)"]}, "unpaired_electrons": {"+3": null, "+1": 1, "0": 0, "-1": 1, "-2": 2}, "capture_of_a_carrier": {"charge_before": -1, "captures": "hole", "zero_phonon_line_eV": 3.13, "relaxation_energy_eV": 0.95, "mean_phonon_energy_meV": 85, "huang_rhys_factor": 11.1, "classical_barrier_to_nonradiative_capture_eV": 1.25, "emission_peak_if_radiative_eV": 2.18, "emission_width_at_300_K_eV": 0.7}}, "ground_state": {"method": "r²SCAN", "program": "our DFT code", "energy_above_hull_meV_per_atom": 0, "magnetic_order": "none"}, "notes_on_the_results": {"notes": ["Charges from +4 to −2 were calculated, in a supercell of 60 atoms whose images lie 9.6 Å apart. There, at one mean-value k-point, away from Γ, VASP relaxed 35 defect structures with PBEsol, and then, with r²SCAN, the best at each charge that the defect held. A relaxation stops, often at its first step in the second functional, once it is predicted to gain under 4 meV more in the first or 8 meV in the second, and that gain is counted. One that runs out of steps may have up to 50 meV left. The size correction (after Kumagai and Oba) uses a static permittivity of 8 to 22 by axis. Of two sites it is on the one that is lowest at a charge of 0, by 0.25 eV in PBEsol. Its other charges were started only there, and on another site its levels may differ.", "Aligned by the mean electrostatic potential, HSE06's valence-band top lies 0.73 eV below r²SCAN's, and its conduction-band bottom 0.31 eV above r²SCAN's, whose gap is 4.10 eV with the supercell's settings. These values leave out spin–orbit coupling, which narrows the ground state's gap by 0.03 eV. Unless it is said below, a deep level stays put while those edges move, so its depth changes by that edge's shift.", "The formation energies and levels are from single points in our DFT code with r²SCAN, at the same k-point, on the structures that VASP relaxed: the perfect cell's and the defect's at charges of +4, +3, +2, +1, 0, −1 and −2, and also as the trapped hole distorts it. The elements' energies are our DFT code's too, as the chemical potentials are. The structures, the spins, the orbitals that decide which states count and the relaxation that follows a capture are VASP's. So are r²SCAN's own gap and band edges above, and the energy by which the perfect crystal traps a carrier, which therefore compares only roughly with the energies here.", "A charge between +3 and +1 may be stable too. At the level (+1/0) the hole is localised on a single O (one with 1 Rb, 2 Ta and 1 V neighbours). Its energy is taken from the orbital that it empties, in the distorted cell with that orbital filled, since r²SCAN would spread it out, and moves with the valence-band top from r²SCAN to HSE06.", "At a charge of 0, it has 5 O at 1.67 to 1.98 Å, where Ta had 5 O at 1.81 to 2.02 Å. At a charge of −1, with one unpaired electron and 85% of the atoms' spin on one V, it has 5 O at 1.67 to 1.99 Å, where Ta had 5 O at 1.81 to 2.02 Å. At a charge of −2, with two unpaired electrons and 87% of the atoms' spin on one V, it has 5 O at 1.80 to 2.05 Å, where Ta had 5 O at 1.81 to 2.02 Å. At a charge of +3, with one unpaired electron and 90% of the atoms' spin on two O, it has 6 O at 1.68 to 2.17 Å, where Ta had 5 O at 1.81 to 2.02 Å, and lies 0.5 Å off the site, and one O atom has moved 1.7 Å off its site, and two O have formed a bond of 1.35 Å. At a charge of +1 the defect has the localised hole. 70% of its orbital is on one O, with 15% in all on two more O nearby. The first O's 2 bonds to Ta, of 2.02 Å, lengthen by 0.13 Å, its bond to V, of 2.50 Å, lengthens by 0.22 Å, and its bond to Rb, of 2.67 Å, lengthens by 0.04 Å.", "At a charge of −1 the defect can capture a hole from the valence-band top, which frees 3.13 eV. The atoms then move, by 1.9 amu^½ Å in mass-weighted distance, and give 0.95 eV to phonons, so the emission peaks at 2.18 eV. Of that relaxation, 0.38 eV is the correction for the cell's size, mostly for the ions' polarisation beyond it. The motion and its forces are only those within the cell. By the forces that set off that motion, the phonons' mean energy is 85 meV, and so the Huang–Rhys factor is 11. That makes the band 0.67 eV wide at half its height in the cold, and 0.70 eV at 300 K. The two states' parabolas cross 1.2 eV up, which is the classical barrier to capture without light. Any error in HSE06's gap passes into these energies. Stiff modes rule the phonons' mean energy, so the Huang–Rhys factor is a lower bound. This isn't the light of a transition within V's own d or f shells, which wasn't calculated. The hole is taken from its band's edge, though by this method it first traps itself in this crystal, by 0.85 eV, which would lower the zero-phonon line by as much. In our tests in GaN, this method's emission peaks were 0.15 to 0.9 eV too low.", "By this method a hole also traps itself in the perfect crystal, by 0.85 eV, so no more than the rest of its depth binds it to the defect.", "O₂ is taken as no richer than at 1000 K and 1 bar, and all else is at 0 K. With the Fermi level near enough to the valence-band top, or less than 0.99 eV below the conduction-band bottom, its energy is below zero, so it would form until it had pushed the Fermi level back.", "By this method, the last hole at a charge of +3 is bound hardly more deeply, if at all, than one that traps itself in the perfect crystal, which gains 0.85 eV with its self-interaction avoided. So it may belong or pass to the host, and that charge may not be stable. By this method, the last electron at a charge of −2 is bound hardly more deeply, if at all, than one that traps itself in the perfect crystal, which gains 0.36 eV with its self-interaction avoided. So it may belong or pass to the host, and that charge may not be stable. An electron that might trap itself beside it wasn't sought. Only the nearest neighbours are listed, so longer bonds may be left out. In such a compound of Ta, HSE06's gap may be too wide as well as too narrow, and the levels' depths err with it. The edges' error also passes into the formation energies of charged states, and of those with a shallow or localised carrier.", "With two or more holes, this defect may have a lower structure than the search found, since the atoms around it can then bond or move in more ways than were tried. So the values that this is likeliest to change aren't given, and the others are for the structures that were found."]}, "run_times": {"this_property": ["Our DFT code, r²SCAN single point (20 atoms, 32 k-points): 14 s on 4 vCPUs (Intel Xeon 6975P-C).", "Our DFT code, HSE06 single point with band energies (20 atoms, 18 k-points, bands at 4 k-points): 80 s on 16 vCPUs (AMD EPYC).", "Our DFT code, r²SCAN single point with band energies (20 atoms, 75 k-points, bands at 4 k-points): 17 s on 4 vCPUs (Intel Xeon Platinum 8488C).", "Our DFT code, r²SCAN DFPT Γ-point phonons, permittivity and Born charges with their ground state (20 atoms, 32 k-points, further k-points of its own for the field's response): 31 s on 16 vCPUs (AMD EPYC).", "pydefect, finite-size charge corrections, 45 runs: 2 to 4 s each on 4 vCPUs (AMD EPYC), summing to 1.9 min.", "Our DFT code, r²SCAN single point, 9 runs (60 atoms, 1 k-point): from 30 s to 2.0 min (spin-polarised, charged cell) on 4 vCPUs (Intel Xeon), summing to 8.4 min.", "Our DFT code, r²SCAN single point with band energies (20 atoms, 75 k-points, bands at 13 k-points): 30 s on 4 vCPUs (Intel Xeon).", "Its runs, timed or not, include those on the perfect crystal, and any on an element, but not those behind its hull of competing phases."]}}